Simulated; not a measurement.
{"subject": "HfS₂ with P on 1.04% of the S sites (3.1×10²⁰ cm⁻³)", "series": ["Dopants on 1.04% of the S sites of HfS₂ (3.1×10²⁰ cm⁻³)", "P on S in HfS₂"], "host": {"name": "HfS₂", "space_group": "P-3m1", "conventional_vectors_ang": {"a": [1.815, -3.144, 0.0], "b": [1.815, 3.144, 0.0], "c": [0.0, 0.0, 5.88]}, "about": "Its lattice was relaxed beforehand in our DFT code, with r²SCAN+rVV10. It's the bulk layered crystal, and not a monolayer. Where the cell has several layers, only one holds a dopant.", "conduction_edge_at": "L", "valence_edge_at": "a point 0.17 Å⁻¹ from Γ"}, "cell": {"about": "One neutral dopant in a periodic cell with the undoped lattice, so the dopants form an ordered array, all of them substitutional, with no pairs, clusters or compensating defects. It doesn't show whether so much can be dissolved, or how much of it would be active in a real sample. In particular, one neutral dopant can't form a negative DX centre by taking another's electron.", "formula": "Hf48S95P", "nearest_dopants_apart_ang": 14.5, "vectors_ang": [[7.261, 12.576, 0.0], [-7.261, 12.576, 0.0], [0.0, 0.0, 17.64]]}, "structure": {"method": "r²SCAN+rVV10 in VASP 6.6.1 (our patched build), on a k-mesh of 3×3×3, through Γ, with our own optimiser. PBEsol first relaxed 6 starts with no symmetry in a cell of 72 atoms: the dopant on its site, with its neighbours moved out or in, with a bond broken in either of two ways, and shaken. r²SCAN+rVV10 then relaxed the lowest few there, each with the symmetry that it nearly had, and the best once more with no symmetry and a bond stretched. The lowest, and up to three others that might be lower at this concentration, were then relaxed in this cell. A form with less symmetry is taken only if it's lower by about 0.03 eV. In r²SCAN+rVV10, a dopant whose valence differs from the replaced atom's began with a moment, and unless one is given lost it, or was lower without it. A hybrid's own relaxation, which wasn't run, might trap a carrier that this leaves free.", "site": "S site, beside 3 Hf", "point_group": "3m", "keeps_the_site's_symmetry": true, "dopant's_move_ang": 0.05, "bonds_ang": ["Hf 2.572", "Hf 2.572", "Hf 2.572"], "moment_bohr_magnetons": 1.0, "the_replaced_atom's_bonds_ang": ["Hf 2.539", "Hf 2.539", "Hf 2.539"], "atoms_near_the_dopant_ang": ["P 0.000 0.000 0.000", "Hf 0.000 -2.120 -1.456", "Hf -1.836 1.060 -1.456", "Hf 1.836 1.060 -1.456", "S 0.000 2.081 -2.882", "S 1.802 -1.040 -2.882", "S -1.802 -1.040 -2.882", "S 0.000 2.088 2.952", "S 1.808 -1.044 2.952", "S -1.808 -1.044 2.952", "S -1.823 3.169 -0.037", "S 1.833 -3.163 -0.037", "S 1.823 3.169 -0.037", "S 3.656 -0.006 -0.037", "S -1.833 -3.163 -0.037", "S -3.656 -0.006 -0.037"]}, "lattice_strain": {"method": "r²SCAN+rVV10 in VASP 6.6.1 (our patched build): the doped cell's stress, less the undoped cell's and corrected for the plane waves' cutoff and the forces left on its atoms, over the host's stiffness. This is the strain that would free the cell, to first order, averaged over the dopant's orientations. It includes the free carriers' own effect. The bands below are at the undoped lattice, and the gap's further change is the undoped host's under this strain, in r²SCAN+rVV10.", "known_error": "Against measured lattices, for 17 dopants in Si, Ge, diamond, GaAs, GaSb and two oxides, the median error in the strain over the dopants' density was 0.25 Å³, or 9%, with every sign right, which passed our check. In those oxides, Nb's in SrTiO₃ was 1% too large, and Sn's in In₂O₃ 37% too small. It has no layered host.", "mean_linear_strain_percent": -0.036, "by_axis_percent": {"across c": 0.063, "along c": -0.233}, "linear_strain_over_the_dopants'_density_ang3": -1.15, "gap's_further_change_eV": -0.006}, "bands": {"method": "Each method is a self-consistent run in VASP 6.6.1 (our patched build) on the structure above, with a Gaussian smearing of 0.08 eV and no spin–orbit coupling. Our own script unfolds its orbitals by projecting them on the host's Bloch states. A doped cell's band edge is where most of the weight of the host's edge state has gone, so the dopant's own states may lie in the gap beyond it. Where the dopant splits degenerate states, an edge or valley is the mean of those that fold onto one k-point of the cell. Changes are from the same cell with no dopant, and an edge's own shift is against the mean potential at the cores of the host's atoms beyond the dopant's neighbours. A share on an atom is that of the weight within all the atoms' spheres. Carriers count as free where over half of their orbital (or 35%, if that gives a whole number of them) lies on the host's few states nearest the edge, or nearly all on its nearest dozen, and the edge itself holds some. Two filled orbitals that share one such state evenly count as one. The plane waves reach 330 eV, with the PAW files Hf_pv, P_GW and S_GW. Levels are from the doped cell's valence edge, and their ranges are over the k-points that were run. The dopant's own are the states with over a quarter of their weight on it, within the energies that were looked at.", "known_error": "Which of a dopant's carriers are bound, and its own levels, weren't checked against measurements, and one dopant in a cell can't be a mixture of charge states. Mo on 6.25% of In₂O₃'s In sites has no free electrons here in HSE06, though measured Mo-doped films have 2 to 5×10²⁰ cm⁻³. In our tests on F in ZnO and Al in Si, a cutoff of 620 eV with finer grids moved the meta-GGAs' change of gap, Fermi level and mass by at most 1%. For Al in 54 atoms of Si, a finer k-mesh moved HSE06's by 3%, 1% and under 1%. The array's shape matters. For 147 dopants in two shapes of cell, scaled to one concentration, r²SCAN's change of gap differed by a median of 0.012 eV (28% of it), and for one in ten by over 0.04 eV, or more than its own size.", "r²SCAN, a meta-GGA": {"k_mesh": "3×3×3, through Γ", "spin": "It was started with a moment, and the array's moments are all parallel. An edge's level is the two spins' mean.", "outcome": "It gives no free carriers.", "moment_bohr_magnetons": {"cell": 1.0, "in_the_dopant's_sphere": 0.3, "in_its_neighbours'": 0.03}, "undoped_gap_eV": 1.388, "gap_change_eV": 0.003, "conduction_edge": {"shift_eV": 0.01, "weight_kept_percent": 99, "on_the_dopant_percent": 0.1, "minority_spin_over_majority_eV": 0.005}, "valence_edge": {"shift_eV": 0.007, "weight_kept_percent": 68, "on_the_dopant_percent": 3.9, "split_in_the_minority_spin_between": [{"shift_eV": -0.209, "weight_percent": 11}, {"shift_eV": -0.017, "weight_percent": 68}, {"shift_eV": 0.523, "weight_percent": 16}], "minority_spin_over_majority_eV": -0.048}, "gap_between_the_cell's_filled_and_empty_bands_at_the_k_points_run_eV": 0.398, "impurity_bands_in_the_gap": [{"spin": "minority", "mean_eV": 0.5, "range_eV": [0.47, 0.53], "filled_percent": 0, "on_the_dopant_percent": 32, "on_its_neighbours_percent": 20, "can_hold_electrons": 1}], "dopant's_own_levels": [{"shell": "p", "lies": "in the gap", "spin": "minority", "mean_eV": 0.5, "range_eV": [0.47, 0.53], "filled_percent": 0, "on_the_dopant_percent": 32}], "energies_looked_at_eV": [-1.2, 2.5], "notes": ["The cell's own gap is narrower than that between these edges, since other states lie between them."]}, "TASK, a meta-GGA made for band gaps": {"k_mesh": "3×3×3, through Γ", "spin": "It was started with a moment, and the array's moments are all parallel. An edge's level is the two spins' mean.", "outcome": "It gives no free carriers.", "moment_bohr_magnetons": {"cell": 1.0, "in_the_dopant's_sphere": 0.34, "in_its_neighbours'": 0.01}, "undoped_gap_eV": 1.941, "gap_change_eV": -0.014, "conduction_edge": {"shift_eV": 0.009, "weight_kept_percent": 100, "on_the_dopant_percent": 0.1, "minority_spin_over_majority_eV": 0.004}, "valence_edge": {"shift_eV": 0.024, "weight_kept_percent": 59, "on_the_dopant_percent": 7.0, "split_in_the_minority_spin_between": [{"shift_eV": -0.162, "weight_percent": 10}, {"shift_eV": -0.119, "weight_percent": 16}, {"shift_eV": 0.003, "weight_percent": 59}, {"shift_eV": 0.636, "weight_percent": 13}], "minority_spin_over_majority_eV": -0.042}, "gap_between_the_cell's_filled_and_empty_bands_at_the_k_points_run_eV": 0.463, "valence_band_at_the_level_that_one_hole_for_each_dopant_would_reach": {"slope_over_the_undoped_band's": 0.95, "at_each_pair_of_k_points": [0.97, 0.94], "with_only_the_seven_nearest_put_down_to_the_array": 0.83, "with_the_array's_own_slowing": 0.8, "weight_kept_percent": 82, "on_the_dopant_percent": 5.1, "mostly_in_its_shell": "p", "on_the_replaced_atom_when_undoped_percent": 1.0}, "impurity_bands_in_the_gap": [{"spin": "minority", "mean_eV": 0.6, "range_eV": [0.58, 0.62], "filled_percent": 0, "on_the_dopant_percent": 37, "on_its_neighbours_percent": 20, "can_hold_electrons": 1}], "dopant's_own_levels": [{"shell": "p", "lies": "in the gap", "spin": "minority", "mean_eV": 0.6, "range_eV": [0.58, 0.62], "filled_percent": 0, "on_the_dopant_percent": 37}], "energies_looked_at_eV": [-1.2, 3.0], "notes": ["The cell's own gap is narrower than that between these edges, since other states lie between them."]}, "LAK, a meta-GGA made for gaps and bonding": {"k_mesh": "3×3×3, through Γ", "spin": "It was started with a moment, and the array's moments are all parallel. An edge's level is the two spins' mean.", "outcome": "It gives no free carriers.", "moment_bohr_magnetons": {"cell": 1.0, "in_the_dopant's_sphere": 0.33, "in_its_neighbours'": 0.02}, "undoped_gap_eV": 1.62, "gap_change_eV": 0.001, "conduction_edge": {"shift_eV": 0.009, "weight_kept_percent": 99, "on_the_dopant_percent": 0.1, "minority_spin_over_majority_eV": 0.005}, "valence_edge": {"shift_eV": 0.008, "weight_kept_percent": 72, "on_the_dopant_percent": 3.9, "split_in_the_minority_spin_between": [{"shift_eV": -0.204, "weight_percent": 9}, {"shift_eV": -0.016, "weight_percent": 72}, {"shift_eV": 0.671, "weight_percent": 12}], "minority_spin_over_majority_eV": -0.047}, "gap_between_the_cell's_filled_and_empty_bands_at_the_k_points_run_eV": 0.585, "impurity_bands_in_the_gap": [{"spin": "minority", "mean_eV": 0.65, "range_eV": [0.63, 0.67], "filled_percent": 0, "on_the_dopant_percent": 35, "on_its_neighbours_percent": 23, "can_hold_electrons": 1}], "dopant's_own_levels": [{"shell": "p", "lies": "in the gap", "spin": "minority", "mean_eV": 0.65, "range_eV": [0.63, 0.67], "filled_percent": 0, "on_the_dopant_percent": 35}], "energies_looked_at_eV": [-1.1, 2.7], "notes": ["The cell's own gap is narrower than that between these edges, since other states lie between them."]}, "no_result": {"HSE06": "It wasn't run in this cell."}, "agreement": "The methods agree on the number of free carriers. At the undoped lattice the gap changes by no more than 0.01 eV in r²SCAN and LAK, and narrows in TASK."}, "run_times": ["PBEsol relaxation of a doped cell in VASP, 6 runs (72 atoms): 623 to 1,332 s each on 8 vCPUs (AMD EPYC, Intel Xeon).", "r²SCAN+rVV10 relaxation of a doped cell in VASP, 3 runs (72 to 144 atoms): 1,856 to 7,396 s each on 32 vCPUs (AMD EPYC, Intel Xeon).", "r²SCAN bands of the doped cell in VASP (144 atoms): 6,712 s on 32 vCPUs (AMD EPYC).", "r²SCAN bands of the undoped cell in VASP (144 atoms): 2,876 s on 32 vCPUs (AMD EPYC).", "TASK bands of the doped cell in VASP (144 atoms): 7,008 s on 32 vCPUs (AMD EPYC).", "TASK bands of the undoped cell in VASP (144 atoms): 2,853 s on 32 vCPUs (AMD EPYC).", "LAK bands of the doped cell in VASP (144 atoms): 8,471 s on 32 vCPUs (AMD EPYC).", "LAK bands of the undoped cell in VASP (144 atoms): 3,150 s on 32 vCPUs (AMD EPYC).", "r²SCAN+rVV10 stress of the doped cell in VASP (144 atoms): 9,909 s on 32 vCPUs (Intel Xeon).", "r²SCAN+rVV10 stress of the undoped cell in VASP (144 atoms): 5,462 s on 32 vCPUs (AMD EPYC)."]}